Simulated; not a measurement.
{"formula": "Y5ZnGa2", "space_group": "I4/mcm", "property": "relaxed structure and formation energy", "method": {"name": "r²SCAN", "program": "dft", "known_error": "On alloys and other crystals with few anions or none in our tests, it missed measured formation enthalpies by 0.05 eV per atom and volumes by 1.5% on average. Its competing phases and elements may have used any of our builds. Put on one zero, their energies agreed within 0.13 meV per atom in nine of ten, but about one magnetic run in fifty ended in another state."}, "notes": ["A learned potential took the relaxation's first steps, and DFT finished it. No distortion of lower symmetry was looked for, except any that an order of spins or orbitals brings, so the crystal may be unstable against one.", "The hull is built from a list of measured and predicted phases of these elements, in the same method. Most of those were relaxed by a learned potential and then loosely by DFT, which in a few left the potential's cell as it was.", "In our tests the cohesive energies of 22 transition metals missed by 0.4 eV per atom on average, and a compound carries its elements' errors in proportion.", "The states at the Fermi level are averaged over about 0.1 eV.", "A label such as Y1 counts that element's sites, in the structure's order.", "The formation energy is relative to hcp Y (ferromagnetic in r²SCAN, unlike the real metal; the moments lower that metal by about 40 meV per Y atom), hcp Zn and α-Ga.", "Our list of phases has no other structure of this formula, so none was compared."], "structure": {"cell": {"a": 7.554, "c": 14.624}, "sites": [["Y", "4c", 0, 0, 0], ["Y", "16l", 0.1721, 0.6721, 0.1459], ["Zn", "4a", 0, 0, 0.25], ["Ga", "8h", 0.3797, 0.8797, 0]], "relaxed_in": "r²SCAN", "before_relaxation": {"source": "a calculated one from the Alexandria database", "space_group": "I4/mcm", "cell": {"a": 7.556, "c": 14.674}, "sites": [["Y", "4c", 0, 0, 0], ["Y", "16l", 0.1717, 0.6717, 0.1466], ["Zn", "4a", 0, 0, 0.25], ["Ga", "8h", 0.3787, 0.8787, 0]]}}, "values": {"formation_energy_eV_per_atom": -0.477, "energy_above_hull_meV_per_atom": 34, "cohesive_energy_eV_per_atom": 3.95, "band_gap_eV": 0.0, "states_at_fermi_level_per_eV_per_atom": 0.73, "unenhanced_sommerfeld_coefficient_mJ_per_K2_per_mol_of_atoms": 1.72, "density_g_per_cm3": 5.17, "volume_Å3_per_atom": 26.08, "magnetic_order": "none", "dimensions_of_bonding": 3, "is_polar": false, "nearest_neighbours_Å": {"Ga–Ga": 2.57, "Y–Ga": 3.01, "Y–Zn": 3.19}, "neighbours": {"Y1": "4 Ga at 3.01 Å, 8 Y at 3.52 Å and 2 Zn at 3.66 Å", "Y2": "3 Ga (1 at 3.08 and 2 at 3.10 Å), 2 Zn at 3.19 Å and 4 Y (1 at 3.47, 2 at 3.52 and 1 at 3.68 Å)", "Zn": "10 Y (8 at 3.19 and 2 at 3.66 Å)", "Ga": "1 Ga at 2.57 Å and 8 Y (2 at 3.01, 2 at 3.08 and 4 at 3.10 Å)"}, "lowest_mixture_of_other_formulas": [{"formula": "Y3Ga2", "space_group": "I4/mcm", "share_of_atoms": 0.625, "formation_energy_eV_per_atom": -0.653, "structure_is_from": "the Materials Project"}, {"formula": "Y2Zn", "space_group": "Pnma", "share_of_atoms": 0.375, "formation_energy_eV_per_atom": -0.273, "structure_is_from": "OQMD"}], "energy_above_that_mixture_meV_per_atom": 34}, "notes_on_the_results": {"notes": ["No lower state came from starting with parallel or opposed spins."]}, "run_times": {"relaxation_and_ground_state": ["The learned potential PET-MAD, first guess at the structure, which DFT may not use (16 atoms): 13 s on 4 vCPUs (AMD EPYC).", "r²SCAN single point, 7 runs (16 atoms): from 11 s (75 k-points, light settings) to 77 s (75 k-points, spin-polarised, light settings) on 4 vCPUs (AMD EPYC), summing to 4.0 min.", "r²SCAN single point, 4 runs (16 atoms): from 9 s (245 k-points) to 28 s (75 k-points, spin-polarised, light settings) on 16 vCPUs (AMD EPYC), summing to 66 s.", "r²SCAN relaxation (16 atoms, 5×5×5 k-mesh, 4 steps): 13 s on 16 vCPUs (AMD EPYC).", "r²SCAN single point with band energies (16 atoms, 147 k-points, bands at 70 k-points): 16 s on 16 vCPUs (AMD EPYC).", "Together these used 42 vCPU-minutes."]}}